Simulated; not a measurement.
{"property": "XPS core-level shifts at a defect", "host": "monoclinic HfO₂", "formula": "HfO2", "space_group": "P2_1/c", "defect": "an interstitial Ir", "symbol": "Ir_i(+1)", "charge": 1, "series": ["Core-level shifts of Ir in monoclinic HfO₂", "Core-level shifts of the host's atoms around an interstitial guest in monoclinic HfO₂"], "method": "Every value is calculated by DFT, and not measured, in the plane-wave PAW program VASP 6.6.1. The cell has 144 sites, on a lattice from r²SCAN in our DFT code, with one mean-value k-point, a cutoff of 410 eV and the PAW files Hf_sv_GW, Ir and O. The start is the lowest state of this charge in an earlier search of many sites, shapes and spins, in r²SCAN and HSE06. Its relaxation is in the meta-GGA r²SCAN, as a closed shell. That state's bonds, charges and core levels are used to choose at most three atoms, within 5.5 Å of the defect. On that structure, r²SCAN, the screened hybrid HSE06 and the GGA PBEsol give each one's binding energy as the difference of two total energies (ΔSCF), without and with a whole core hole. Its electron leaves the cell, the valence electrons relax, and the atoms and the other core electrons are held. The hole has no spin, and there is no spin–orbit coupling. Such an energy holds a constant of the PAW file, so only its shift is given, from a reference in the same supercell. Our own code aligns each cell with the perfect one by its far atoms' core levels, and takes out the potential of a charged defect's images, as Kumagai and Oba's point charges (Phys. Rev. B 89, 195205) in the crystal's calculated static permittivity. Bader charges are from critic2, with the smooth valence density summed in the whole density's basins, so they can differ from all-electron ones. The warm-ups start from neutral atoms' density, which in a charged cell draws a harmless warning from VASP's mixer (BRMIX).", "definitions": "A positive shift is to a higher binding energy. It's that between two peaks of one sample, with one Fermi level, in the limit of few defects. A defect that moves the Fermi level also moves all the peaks together, which isn't counted. A charged defect's own potential is counted, with no screening by free carriers or by a nearby defect of the other sign. The initial-state part is from the Kohn–Sham core level in the ground state, and the screening part is the rest, which is negative where the electrons screen the hole better than at the reference. The final state is the one that an SCF with a closed shell reached, and there are no satellites, widths or intensities. Few atoms lie beside a dilute defect, so a shift doesn't show that its peak could be seen. A small v is a vacancy.", "lab_check": "This method missed its lab check, whose mark was a mean miss of 25%. On 36 shifts of a host's atom with one or two known bonds changed, r²SCAN's mean miss was 0.63 eV, or 56% of the measured shifts' mean size (59% in HSE06 and 52% in PBEsol). Of the 34 that were measured at 0.3 eV or more, it gave 33 the right sign and 1 almost no shift, but it gave the smaller shift of Si–H in silicon the wrong sign. All are lines of O, C, Si, Ge or As, so no metal's line was checked, and none was measured at a lone defect in a bulk crystal. They are of the same bond at a surface, at an interface or in a film, where its strain, screening and charge differ. Our shift was too large in 13 of the 14 where our defect was charged (mostly O–H), and too small in 15 of the 22 where it was neutral. On 6 shifts between two forms of a guest, mostly in heavily doped or implanted samples, r²SCAN's mean miss was 2.55 eV (89%), with every sign right. Most of that miss is from two shifts in SiO₂ between forms of opposite charge, which it made about 2.5 times too large.", "known_error": "In our tests in r²SCAN, a cell about twice as large moved 35 shifts at 16 charged defects by a mean 0.02 eV (1.5% of their mean size) and at most 0.08, and 12 shifts at 6 neutral ones by a mean 0.04 eV (6%) and at most 0.15, at a deep defect in silicon. A cutoff of 600 eV with harder PAW files for the light elements moved 20 shifts by a mean 0.01 eV (0.7%). Like atoms' core levels in the perfect cells differ by up to 0.04 eV, and mostly by under 0.01, so a shift of under 0.1 eV means little. Searching 47 defects again, with three times the random moves, found a state that was over 0.1 eV lower at 5 of their 154 stable charges (3%), all in oxides.", "notes": ["Ir's PAW file holds its 5s and 5p shells frozen. It wasn't tested, but in our tests on gas molecules such files made W's and Pt's 4f shifts 31 and 4% larger than all-electron ΔSCF's in PySCF.", "In our tests on a few gas molecules, this PAW file for Hf, with its frozen core, made Hf 4f shifts from the HfO₂ molecule's line about 0.3 eV (19%) larger than all-electron ΔSCF's in PySCF."], "lines": [{"line": "Ir 4f", "atom": "Ir1", "which": "the defect's own Ir", "neighbours_in_r²SCAN": "4 O at 2.05 to 2.06 Å and 2 Hf at 2.54 Å", "Bader_charge_in_r²SCAN_e": 0.4, "against": "the line of Ir_Hf(-1) in the same crystal", "shift_eV": {"r²SCAN": -0.8, "HSE06": -1.14, "PBEsol": -0.6}, "agreement_between_methods": "The three methods agree on the sign. They span 0.54 eV, or 64% of their mean size.", "parts_in_r²SCAN_eV": {"initial_state": -0.52, "screening": -0.28}, "alignment_and_images_included_in_r²SCAN_eV": 0.55, "reference_sites_in_r²SCAN": [{"neighbours": "6 O at 2.00 to 2.22 Å", "Bader_charge_e": 1.39}]}, {"line": "O 1s", "atom": "O5", "which": "the O whose bonds the defect changes most, or one of several such, which is on or near a site of its own, 2.1 Å from the nearest part of the defect", "neighbours_in_r²SCAN": "1 Ir at 2.06 Å and 3 Hf at 2.11 to 2.24 Å", "Bader_charge_in_r²SCAN_e": -1.22, "against": "the line of O on the same kind of site in the perfect crystal", "shift_eV": {"r²SCAN": 0.94, "HSE06": 0.97, "PBEsol": 0.99}, "shift_from_the_mean_line_of_all_its_sites_eV": {"r²SCAN": 0.7, "HSE06": 0.71, "PBEsol": 0.75}, "agreement_between_methods": "The three methods agree on the sign. They span 0.05 eV, or 5% of their mean size.", "parts_in_r²SCAN_eV": {"initial_state": 1.14, "screening": -0.2}, "alignment_and_images_included_in_r²SCAN_eV": 0.31, "reference_sites_in_r²SCAN": [{"share": 0.5, "neighbours": "4 Hf at 2.14 to 2.25 Å", "Bader_charge_e": -1.35, "shift_from_the_mean_eV": 0.24}, {"is_this_atom's": true, "share": 0.5, "neighbours": "3 Hf at 2.04 to 2.14 Å", "Bader_charge_e": -1.29, "shift_from_the_mean_eV": -0.24}]}, {"line": "Hf 4f", "atom": "Hf7", "which": "the Hf whose bonds the defect changes most, or one of several such, which is on or near a site of its own, 2.5 Å from the nearest part of the defect", "neighbours_in_r²SCAN": "7 O at 2.08 to 2.24 Å and 1 Ir at 2.54 Å", "Bader_charge_in_r²SCAN_e": 2.56, "against": "the line of Hf in the perfect crystal", "shift_eV": {"r²SCAN": -0.05, "HSE06": -0.04, "PBEsol": -0.04}, "agreement_between_methods": "The three methods agree that it's within 0.1 eV of zero. They span 0.01 eV.", "parts_in_r²SCAN_eV": {"initial_state": 0.18, "screening": -0.23}, "alignment_and_images_included_in_r²SCAN_eV": 0.31, "reference_sites_in_r²SCAN": [{"neighbours": "7 O at 2.04 to 2.25 Å", "Bader_charge_e": 2.65}]}], "structure_in_r²SCAN": {"shape": "One Ir lies between the sites, with 4 O at 2.05 to 2.06 Å and 2 Hf at 2.54 Å.", "largest_force_eV_per_Å": 0.03, "nearest_and_most_shifted_atoms": {"columns": "atom, x, y and z (Å from the defect's middle), Bader charge (e), and initial-state shift (eV; Hf 4f, Ir 4f and O 1s) from its own site in the perfect crystal, or for one of the defect's own atoms from its reference", "rows": ["Ir1 0.000 0.000 0.000 +0.40 -0.52", "O2 0.065 0.923 -1.832 -1.22 +1.10", "O3 -0.064 -0.929 1.830 -1.22 +1.10", "O4 0.551 -1.772 -0.888 -1.22 +1.14", "O5 -0.553 1.772 0.889 -1.22 +1.14", "Hf6 -1.917 0.176 1.657 +2.56 +0.18", "Hf7 1.918 -0.181 -1.658 +2.56 +0.18", "O8 -2.469 -1.311 0.169 -1.34 +0.07", "O9 2.473 1.306 -0.171 -1.34 +0.07", "Hf10 -1.280 2.411 -1.066 +2.64 +0.43", "Hf11 1.282 -2.416 1.064 +2.64 +0.43", "O12 -2.871 1.262 -0.057 -1.35 +0.21", "O13 2.871 -1.267 0.056 -1.35 +0.22", "Hf14 1.272 2.815 1.076 +2.65 +0.30", "Hf15 -1.270 -2.822 -1.079 +2.65 +0.29", "O16 1.869 1.324 2.465 -1.36 +0.24", "O17 -2.814 -1.334 2.785 -1.34 +0.40", "O18 2.816 1.330 -2.787 -1.34 +0.40"]}, "references": {"Ir_Hf(-1)": "One Ir lies 0.30 Å from a 7-fold site of Hf, with 6 O at 2.00 to 2.22 Å."}, "primitive_cell_Å": ["5.1136 0.0000 -0.0068", "0.0000 5.1816 0.0000", "-0.8647 0.0000 5.2237"], "supercell_matrix": [[-1, 2, -1], [1, 2, 1], [2, -1, -1]], "nearest_image_Å": 12.4}, "run_times": ["r²SCAN relaxation in VASP, with core levels and a triplet's single point, 2 runs (144 to 145 atoms): 816 to 1,162 s each on 16 vCPUs (AMD EPYC, Intel Xeon).", "r²SCAN relaxation of the perfect cell in VASP, with core levels and Bader charges (144 atoms): 341 s on 16 vCPUs (AMD EPYC).", "r²SCAN single point in VASP, and its Bader charges in critic2, 3 runs (144 to 145 atoms): 274 to 352 s each on 16 vCPUs (AMD EPYC, Intel Xeon).", "r²SCAN single points without a core hole and with each, in VASP, from a semilocal warm-up, 4 runs (144 to 145 atoms): 504 to 1,503 s each on 16 vCPUs (AMD EPYC).", "HSE06 single point without a core hole, in VASP, from a semilocal warm-up, 3 runs (144 to 145 atoms): 1,096 to 1,537 s each on 16 vCPUs (Intel Xeon).", "HSE06 single point with a core hole, in VASP, from a semilocal warm-up, 7 runs (144 to 145 atoms): 1,254 to 2,092 s each on 16 vCPUs (AMD EPYC, Intel Xeon).", "PBEsol single points without a core hole and with each, in VASP, from a semilocal warm-up, 4 runs (144 to 145 atoms): 281 to 605 s each on 16 vCPUs (AMD EPYC, Intel Xeon).", "PBEsol single point without a core hole, in VASP, from a semilocal warm-up (144 atoms): 222 s on 16 vCPUs (AMD EPYC)."]}